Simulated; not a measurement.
{"formula": "LiAsO3", "space_group": "C2/c", "property": "surface energy and band edges", "of": {"face": "(1 1 0)", "termination": "O, with Li at 0.46 Å beneath it as cut"}, "method": {"name": "r²SCAN on a slab, with HSE06 for the band edges that are marked so", "program": "dft", "known_error": "In our tests on ten faces, ionisation energies were on average 0.4 eV off in HSE06 and 0.8 in r²SCAN, and up to 1.1 and 1.7 too low (MgO), and seven faces' affinities 0.3 and 0.4 eV off on average, and up to 0.9 and 1.2; the surface energy is untested."}, "notes": ["The band edges are the crystal's own, and leave out the face's states in the gap.", "The cut breaks 17.2 Li–O (1.93 to 2.32 Å) bonds per nm², for the two new faces together.", "The slab is bare and stoichiometric. A learned potential (PET-OMat) chose its cut and starting positions, from which r²SCAN relaxed it, with its middle held. A reconstruction may have been missed.", "The remaining notes are on the crystal's structure and ground state.", "A real form can lie above another if it is made at high pressure or temperature. DFT can also misrank two forms, as r²SCAN puts rutile above anatase, and hcp Co above bcc.", "The gap in r²SCAN is typically 20 to 30% too narrow, by our tests."], "caution": "The crystal's structure or ground state is in some doubt; see the notes after the results.", "structure": {"cell": {"a": 10.147, "b": 9.326, "c": 5.224, "beta": 110.26}, "sites": [["Li", "4e", 0, 0.105, 0.25], ["Li", "4e", 0, 0.7872, 0.25], ["As", "8f", 0.2081, 0.4043, 0.2366], ["O", "8f", 0.1282, 0.2519, 0.126], ["O", "8f", 0.1195, 0.084, 0.6412], ["O", "8f", 0.1385, 0.4653, 0.4814]], "relaxed_in": "r²SCAN", "starting_structure": "a measured one from the Crystallography Open Database", "slab": {"atoms": 60, "thickness_A": 20.0, "surface_cell": {"a": 5.22, "b": 6.89, "gamma": 75.2}}}, "values": {"surface_energy_J_per_m2": 0.48, "ionisation_energy_eV": 8.55, "electron_affinity_eV": 4.48, "ionisation_energy_hse06_eV": 9.43, "electron_affinity_hse06_eV": 4.12, "gap_at_face_eV": 3.65, "filled_surface_states_above_valence_top_eV": 0.41, "tensile_surface_stress_averaged_over_directions_N_per_m": 0.3, "outer_atoms_move_out_from_slab_middle_A": {"O": 0.0}}, "ground_state": {"method": "r²SCAN", "program": "dft", "energy_above_hull_meV_per_atom": 27, "magnetic_order": "none"}, "notes_on_the_results": {"notes": ["Another cut of this face gives 0.56 J/m².", "The remaining notes are on the crystal's structure and ground state.", "The crystal lies 27 meV per atom above another structure of this formula, a measured one (COD 1529820) in space group R-3."]}, "run_times": {"this_property": ["The learned potential PET-OMat, first guess at the structure, which DFT may not use (20 atoms): 8 s on 4 vCPUs (Intel Xeon).", "The learned potential PET-OMat, screening and relaxations of candidate slabs, 3 runs (at most 128 atoms): from 2.3 min (1 face) to 12 min (13 faces) on 16 vCPUs, summing to 18 min.", "r²SCAN relaxation in a fixed cell, 10 runs (cell with vacuum): from 12 s (40 atoms, 12 k-points, 8 steps) to 1.7 min (60 atoms, 8 k-points, 10 steps) on 16 vCPUs, summing to 5.8 min.", "r²SCAN single point, 14 runs (cell with vacuum): from 8 s (40 atoms, 12 k-points) to 69 s (60 atoms, 12 k-points) on 16 vCPUs, summing to 4.8 min.", "r²SCAN single point, 5 runs: from 15 s (20 atoms, 48 k-points) to 38 s (40 atoms, 6 k-points, cell with vacuum) on 4 vCPUs (Intel Xeon), summing to 1.9 min.", "r²SCAN single point with band energies, 5 runs (12 k-points, cell with vacuum): from 23 s (60 atoms, bands at 29 k-points) to 75 s (100 atoms, bands at 18 k-points) on 16 vCPUs (AMD EPYC), summing to 3.9 min.", "r²SCAN single point with band energies, 2 runs (20 atoms, bands at 1 k-point): 8 s (24 k-points) and 9 s (36 k-points) on 4 vCPUs (Intel Xeon).", "HSE06 single point with band energies (20 atoms, 24 k-points, bands at 1 k-point): 8 s on 16 vCPUs (AMD EPYC).", "HSE06 single point, 5 runs (6 k-points, cell with vacuum): from 21 s (40 atoms) to 72 s (60 atoms) on 16 vCPUs (AMD EPYC), summing to 3.4 min.", "Together these used 9.7 vCPU-hours.", "These runs were for 5 cuts of its faces together."]}}